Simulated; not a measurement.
{"formula": "Ba2CuAu2", "space_group": "C2/m", "property": "plasma frequency and Fermi velocity", "method": {"name": "r²SCAN", "program": "The DFT code and BoltzTraP2 26.3.1", "known_error": "In our tests on 28 metals, its plasma frequencies missed the measured ones by 13% in the median and were mostly too high, most of all in the magnets Fe and FeSn, at 1.7 and 2.6 times the measured."}, "notes": ["BoltzTraP2 interpolated the bands from 614 irreducible k-points. The sums over the Fermi surface are at 300 K, without spin–orbit coupling. The plasma frequency is Drude's, unscreened. All electrons are taken to have one mean free path λ, which isn't calculated. Correlations that make electrons heavier are left out."], "values": {"plasma_frequency_eV": 2.83, "rms_fermi_velocity_1e5_m_per_s": 4.0, "resistivity_times_mean_free_path_1e-16_ohm_m2": 27.6, "lowest_plasma_frequency_eV": 2.49, "highest_plasma_frequency_eV": 3.23, "resistivity_times_mean_free_path_along_best_axis_1e-16_ohm_m2": 23.2, "resistivity_times_mean_free_path_along_worst_axis_1e-16_ohm_m2": 34.0}, "structure": {"cell": {"a": 11.938, "b": 4.544, "c": 12.114, "beta": 115.93}, "sites": [["Ba", "4i", 0.0881, 0, 0.3959], ["Ba", "4i", 0.3072, 0, 0.8633], ["Cu", "4i", 0.4237, 0, 0.1824], ["Au", "4i", 0.0472, 0, 0.9083], ["Au", "4i", 0.3674, 0, 0.3706]], "relaxed_in": "r²SCAN", "starting_structure": "a calculated one from the Alexandria database"}, "ground_state": {"method": "r²SCAN", "program": "dft", "energy_above_hull_meV_per_atom": 46, "magnetic_order": "none"}, "notes_on_the_results": {"notes": ["The plasma frequency is 3.23 eV at 3° from c, 2.73 along b and 2.49 at 3° from the normal to the bc plane, with a root mean square of 2.83. On their own k-mesh, these sums have 0.57 states per eV and atom at the Fermi level.", "The resistivity times λ is 23.2 × 10⁻¹⁶ Ω m² along c, 27.6 along b and 34.0 normal to the bc plane, with a harmonic mean of 27.6."]}, "run_times": {"this_property": ["r²SCAN single point with band energies, 5 runs (10 atoms, 180 k-points): from 17 s (bands at 82 k-points) to 45 s (bands at 320 k-points) on 16 vCPUs (AMD EPYC), summing to 2.5 min.", "BoltzTraP2, band interpolation and Boltzmann transport, 3 runs (10 atoms, 7 bands): from 3 s (82 irreducible k-points) to 6 s (614 irreducible k-points) on 4 vCPUs (AMD EPYC), summing to 13 s.", "Together these used 42 vCPU-minutes."]}}